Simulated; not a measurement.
{"formula": "LuAu2", "space_group": "I4/mmm", "property": "relaxed structure and ground state", "method": {"name": "PBE+D3", "program": "dft", "in_general": "The crystal is relaxed with density functional theory in a plane-wave PAW code, using PBE+D3, with spin. That is PBE, a GGA functional, with the D3(BJ) correction for dispersion forces. DFT starts from a learned potential's guess (PET-MAD or PET-OMat) where that lies near the starting structure, and from the starting structure too where the guess goes far. A few collinear magnetic orders are tried wherever a moment survives, and the relaxation keeps the starting symmetry unless such an order lowers it. All this is at 0 K, for perfectly ordered crystals, without zero-point energy, spin–orbit coupling or a Hubbard U."}, "structure": {"cell": {"a": 3.627, "c": 8.897}, "sites": [["Lu", "2a", 0, 0, 0], ["Au", "4e", 0, 0, 0.3351]], "relaxed_in": "PBE+D3", "starting_structure": "a calculated one from the Materials Project", "before_relaxation": {"space_group": "I4/mmm", "cell": {"a": 3.645, "c": 8.897}, "sites": [["Lu", "2a", 0, 0, 0], ["Au", "4e", 0, 0, 0.3361]]}}, "values": {"volume_Å3_per_atom": 19.51, "density_g_per_cm3": 16.14, "formation_energy_eV_per_atom": -0.863, "band_gap_eV": 0.0, "magnetic_order": "none"}, "notes_on_the_results": {"notes": ["Relaxed LuAu₂: space group I4/mmm, 3 atoms in the primitive cell, 19.51 Å³ per atom, 16.14 g/cm³", "Neighbours: Lu has 10 Au (8 at 2.95 and 2 at 2.98 Å) and 4 Lu at 3.63 Å. Au has 5 Au (1 at 2.93 and 4 at 2.98 Å) and 5 Lu (4 at 2.95 and 1 at 2.98 Å).", "Formation energy: −0.863 eV per atom, from hcp Lu (space group P6_3/mmc) and fcc Au (space group Fm-3m).", "Magnetism: no moments. No lower state came from starting with parallel spins.", "Band gap (PBE+D3): none, so it is a metal. The density of states at the Fermi level, averaged over about 0.1 eV, is 0.32 per eV per atom."]}, "run_times": {"this_calculation": ["PBE+D3 single point, 4 runs (3 atoms): from 4 s (147 k-points, spin-polarised) to 6 s (512 k-points, spin-polarised, light settings) on 4 vCPUs, summing to 19 s.", "PBE+D3 relaxation, 2 runs (3 atoms): 7 s (600 k-points, 5 steps) and 21 s (3,888 k-points, 4 steps) on 4 vCPUs (Intel Xeon).", "PBE+D3 single point with band energies (3 atoms, 864 k-points, bands at 336 k-points): 9 s on 4 vCPUs (Intel Xeon).", "s-dftd3, D3 dispersion energies at several volumes (3 atoms): 1 s on 4 vCPUs (Intel Xeon).", "Together these used 3.8 vCPU-minutes."]}}